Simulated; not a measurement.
{"formula": "NaClO3", "space_group": "P2_13", "property": "the electronic and static permittivities, Born charges and optical vibrations at Γ", "method": {"name": "the dielectric response, starting from the crystal as relaxed in LDA", "program": "our DFT code", "run_in": "LDA", "as_run": ["Our DFT code calculated the response to a field and the vibrations at Γ by perturbation theory in LDA, for the relaxed crystal."], "by_quantity": ["birefringence: LDA, of the electrons alone, at long wavelengths; in size", "refractive index: LDA, of the electrons alone, at long wavelengths"], "in_general": "Perturbation theory gives the electronic permittivity and, except in most magnets, the Born charges. Where it can't take the ground state's functional, another stands in. Harmonic vibrations give the ions' part. Against measurements, r²SCAN's electronic permittivity was typically 5% off (HSE06's 2%), at worst 31% high or 66% low, and the top frequency 3%. Across 120 crystals, r²SCAN's static permittivity was typically 4% off below 20, and 21% above. Our DFT code gives the electrons' response and force constants. A repeat uses VASP. Our own scripts take slopes where runs give only forces or Berry phases, impose symmetry and sum rules, find the modes, and apply Gonze and Lee's formulas."}, "notes": ["Our DFT code calculated the response to a field and the vibrations at Γ by perturbation theory in LDA, for the relaxed crystal."], "values": {"electronic_permittivity": 2.56, "static_permittivity": 5.3, "refractive_index": 1.6, "birefringence": 0, "lowest_optical_vibration_at_Γ_in_cm⁻¹": 74, "highest_vibration_at_Γ_without_the_longitudinal_shift_in_cm⁻¹": 991, "highest_vibration_at_Γ_with_the_longitudinal_shift_in_cm⁻¹": 1037}, "structure": {"cell": {"a": 6.375}, "sites": [["Na", "4a", 0.0724, 0.0724, 0.0724], ["Cl", "4a", 0.4114, 0.4114, 0.4114], ["O", "12b", 0.0017, 0.2055, 0.4069]], "relaxed_in": "LDA", "starting_structure": "a measured one from the Crystallography Open Database"}, "notes_on_the_results": {"notes": ["Electronic permittivity ε∞, with the ions held: 2.56. Well below the gap and above the vibrations, the mean gives a refractive index of 1.600.", "Born charges in e, as means over directions: Na +1.14, Cl +2.38 (principal values +1.46, +2.84 and +2.84), O −1.17 (principal values −2.10, −0.76 and −0.67).", "Static permittivity, with the ions free and the cell held: 5.26. Of the 2.70 that the ions add to the mean, 0.91 comes from the vibration at 165 cm⁻¹ (kinetic energy 46% O and 45% Na), 0.63 from that at 84 cm⁻¹ (52% O, 27% Na and 21% Cl) and 0.34 from that at 238 cm⁻¹ (53% Na and 38% O). The polar vibrations' mean frequency, weighted by what each adds and taken over inverse squares, is 140 cm⁻¹.", "Optical vibrations at Γ, without the longitudinal shift, run from 74 to 991 cm⁻¹, and number 57. The lowest one's kinetic energy is 50% O, 28% Cl and 22% Na, and the highest one's 63% O and 37% Cl. With the field that a long polar wave brings, the highest frequency in any direction is 1037 cm⁻¹."]}, "run_times": {"this_calculation": ["Our DFT code, LDA DFPT Γ-point phonons, permittivity and Born charges with their ground state (20 atoms, 32 k-points): 39 s on 16 vCPUs (AMD EPYC)."]}}